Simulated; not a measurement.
{"formula": "LiMnP2S6", "space_group": "C2", "property": "refractive index and optical absorption", "method": {"name": "r²SCAN+rVV10 by independent particles, moved to HSE06's gap, without excitons, local fields, phonons or spin–orbit coupling", "program": "dft", "known_error": "We have no test on magnets, and in our tests on 54 other crystals with direct gaps over 1.2 eV, it missed the refractive index measured below the gap by 3% on average."}, "notes": ["HSE06 can hold up moments and open a false gap in a compound that is really a metal, as many with one d electron or a mixed valence are.", "The onsets share the error of HSE06's gap. In our tests on 44 magnetic insulators of 3d metals, HSE06 missed the measured gap, mostly an edge of absorption, by 0.7 eV on average, and was usually too wide.", "The remaining notes are on the crystal's structure and ground state.", "r²SCAN+rVV10 can choose the wrong magnetic order, or give one to a crystal that really has none."], "caution": "Some of these results are doubtful; see the notes after them.", "structure": {"cell": {"a": 5.895, "b": 10.447, "c": 6.692, "beta": 105.3}, "sites": [["Li", "2a", 0, 0, 0], ["Mn", "2a", 0, 0.6736, 0], ["P", "4c", 0.0572, 0.3366, 0.1686], ["S", "4c", 0.2321, 0.5013, 0.252], ["S", "4c", 0.2391, 0.6737, 0.7642], ["S", "4c", 0.2528, 0.8223, 0.2539]], "relaxed_in": "r²SCAN+rVV10", "starting_structure": "a calculated one, made by putting other elements into a structure from the Materials Project or the Crystallography Open Database and relaxing it with the learned potential PET-OMat"}, "values": {"refractive_index_at_long_wavelengths": 2.76, "electronic_permittivity": 7.64, "refractive_index_at_589_nm": 3.0, "refractive_index_at_589_nm_by_polarisation": {"nearly perpendicular to the ab plane": 2.54, "along b": 3.06, "at 3° from a": 3.38}, "birefringence_at_long_wavelengths": 0.506, "birefringence_at_589_nm": 0.831, "abbe_number": null, "onset_of_direct_absorption_at_1_per_μm_eV": 1.03, "onset_above_band_gap_eV": 0.2, "onset_of_direct_absorption_at_10_per_μm_eV": 1.91, "direct_absorption_at_589_nm_per_μm": 17, "efficiency_of_an_ideal_solar_cell_0.5_μm_thick_by_direct_absorption_percent": 16.5}, "ground_state": {"method": "r²SCAN+rVV10", "program": "dft", "energy_above_hull_meV_per_atom": 9, "magnetic_order": "antiferromagnetic"}, "notes_on_the_results": {"notes": ["Every transition is moved up by 0.63 eV, which makes the least direct gap 1.03 eV, as in HSE06. The band gap in HSE06 is 0.84 eV, and without phonons nothing is absorbed between the two.", "The transition across r²SCAN+rVV10's least direct gap is weak: its Kane energy 2|p|²/m is 0.02 eV, as a mean over polarisations. No transition at that point up to 3.0 eV higher has a mean Kane energy of 1 eV.", "The polarisations' onsets lie close together: their spread, from where one reaches 1 per μm to where all do, is 0.01 eV.", "Up to 8 eV, the mean ε₂, smoothed by 0.1 eV, has peaks of 2.8 at 1.2 eV, 4.8 at 2.1 eV and 8.2 at 6.4 eV.", "Light of 589 nm lies above the direct gap, so the index there is the real part of a complex one, which we haven't tested and which can change fast with the wavelength. The mean index doesn't rise from 656 nm to 486, where it is 3.42 and 2.53, so it has no Abbe number.", "Sunlight (AM1.5G) offers 52.6 mA/cm² above the band gap of 0.84 eV, of which a film 500 nm thick on a mirror, with no reflection at its front, absorbs 33.2 by direct transitions. With only the radiative loss of a perfect absorber with that gap, a film's efficiency would be 16.5%. That is as uncertain as the absorption near the edge.", "The shift exceeds the gap that it corrects, so the strength of the absorption near the edge is uncertain. Where that absorption is strong, the index is uncertain too, even at long wavelengths. In a magnet one shift for all transitions is crude, and those within an ion's own shell, which colour many such crystals, are missing. Local fields would lower the index and the absorption most for light polarised perpendicular to its layers. In our tests on four layered semiconductors, that index less the one within the layers was 0.2 to 0.6 too high, so a large birefringence may be half the real one, and a small one many times too small or of the wrong sign.", "The remaining notes are on the crystal's structure and ground state.", "Calculated moments can open a gap as narrow as this crystal's in one that is really a metal, as r²SCAN's do in TaSe₂, though a real gap may also be wider."]}, "run_times": {"this_property": ["HSE06 single point with band energies, 2 runs (20 atoms, 24 k-points, bands at 5 k-points, spin-polarised): 30 to 69 s each on 16 vCPUs.", "PBEsol+U single point, 2 runs (20 atoms, 9 k-points, spin-polarised): 11 s each on 4 vCPUs (Intel Xeon).", "PBEsol+U search for the lowest filling of the orbitals (20 atoms, 9 k-points, spin-polarised, light settings): 30 s on 4 vCPUs (Intel Xeon).", "r²SCAN+rVV10 single point with independent-particle optics (20 atoms, 240 k-points, 120-point k-mesh for the optics, 151 bands, k·p interpolation between the k-points, spin-polarised): 56 s on 16 vCPUs (AMD EPYC).", "r²SCAN+rVV10 single point with independent-particle optics (20 atoms, 240 k-points, 1 k-point for the optics, 35 empty bands, spin-polarised): 96 s on 16 vCPUs (Intel Xeon).", "Together these used 70 vCPU-minutes."]}}